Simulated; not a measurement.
{"formula": "PdIrTe4", "space_group": "P2/m", "property": "optical response and colour of a metal", "method": {"name": "r²SCAN+rVV10", "program": "dft", "known_error": "In our tests on 21 metals, its reflectance near 633 nm missed the measured one by 4 percentage points in the median, but by 19 to 28 in copper, TiN and AuAl₂, and in an earlier test by 38 in VN."}, "notes": ["The spectrum is that of independent particles, without local fields or spin–orbit coupling. The free electrons' damping isn't calculated, but taken as 0.1 eV. The transitions between bands are smeared by 0.1 eV, and their lifetimes, which would smooth peaks and dips, are left out.", "A reflectance is a flat surface's at normal incidence, and the colour is that of its mirror reflection in daylight. They and ε are means over polarisations. The film is free-standing and has that mean ε, and the sunlight is AM1.5G. The sphere is far smaller than the wavelength, and a value for a range is a mean over photon energy.", "Local fields would change ε most for light polarised perpendicular to its layers.", "The lowest plasmon is taken as the first energy at which ε₁ rises through zero with an ε₂ under 2, or under 5 if that zero is sharp. The strongest peak of energy loss can lie far higher. Over 8 eV ε₁ often grazes zero, so the plasmon can be many eV wide, and another zero could have counted. Its energy hasn't been tested against measurement."], "caution": "The crystal's structure or ground state is in some doubt; see the notes after the results.", "values": {"unscreened_plasma_energy_of_free_electrons_eV": 4.1, "least_unscreened_plasma_energy_over_polarisations_eV": 3.25, "polarisation_of_plasmon_and_onset": "in the direction in which the crystal conducts best", "lowest_plasmon_eV": 18.94, "interband_onset_eV": null, "reflectance_percent": {"450 nm": 53, "550 nm": 59, "633 nm": 60, "650 nm": 60}, "permittivity_at_633_nm": {"ε1": -2.8, "ε2": 25}, "interband_ε2": {"0.5 eV": 37, "0.75 eV": 39, "1 eV": 38, "1.25 eV": 28, "1.5 eV": 25, "2 eV": 24, "3 eV": 12, "5 eV": 5.5}, "plasmonic_quality_−ε1/ε2_at_633_nm": 0.11, "colour_CIELAB": {"L*": 81, "a*": -2, "b*": 5, "C*": 6}, "sunlight_absorbed_by_an_opaque_piece_percent": 41, "daylight_through_a_10_nm_film_percent": 22, "width_of_hyperbolic_range_eV": 0.0, "absorption_of_a_small_sphere_in_water_um2_per_um3": {"400 to 700 nm": 16, "700 to 1350 nm": 4.6}, "mean_interband_ε2_from_800_to_2500_nm": 34}, "structure": {"cell": {"a": 5.288, "b": 4.011, "c": 8.646, "beta": 126.52}, "sites": [["Pd", "1a", 0, 0, 0], ["Ir", "1h", 0.5, 0.5, 0.5], ["Te", "2m", 0.0891, 0, 0.3502], ["Te", "2n", 0.4162, 0.5, 0.1667]], "relaxed_in": "r²SCAN+rVV10", "starting_structure": "a calculated one from the Alexandria database"}, "ground_state": {"method": "r²SCAN+rVV10", "program": "dft", "energy_above_hull_meV_per_atom": 1, "magnetic_order": "none"}, "notes_on_the_results": {"notes": ["The free electrons' plasma energy is 4.10 eV (4.7 at 17° from c, 4.2 along b and 3.2 at 20° from a). The plasmon is given for light polarised in the direction in which the crystal conducts best. That polarisation's ε₁ first rises through zero at 5.28 eV, but with an ε₂ of 4.8 that is too damped to count as a plasmon. With such a loss a zero counts only if its width is under a fifth of its energy, and this one's width is 4.21 eV. The lowest zero that is sharp, or has little loss, is the plasmon at 18.94 eV.", "Up to 8 eV, the mean ε₂ of the transitions between bands has a local peak of 41 at 0.8 eV. For light polarised in the direction in which the crystal conducts best, the ε₂ of the transitions between bands is already over 1 at 0.3 eV, the lowest energy that is looked at, so no onset is given. A clear window, in which it stays under 1 just above the plasmon, is looked for only where the plasmon lies under 5 eV.", "At 633 nm, by axis, ε is −7.2 + 23i nearly perpendicular to the ab plane, −5.2 + 26i along b and 4.0 + 27i at 9° from a. Depending on the polarisation, the reflectance runs from 57 to 62%, a contrast of 4 points by the unrounded values.", "The absorption of a small sphere of it in water has no strong, clear peak between 0.5 and 5 eV, but rises to 80 μm² per μm³ by 5 eV. The sphere's plasmon needs ε₁ near −3.5 and a small ε₂.", "From 4.84 eV to 6.94 eV, ε₁ is negative for one polarisation and positive for another, and that is the widest of several such stretches. But to count as hyperbolic it has to be larger in size than ε₂ in both, and no such range is 0.05 eV wide. Within that stretch it comes nearest at 6.54 eV, where ε is −0.99 + 4.9i along a and 1.3 + 6.3i perpendicular to the ab plane.", "The remaining notes are on the crystal's structure and ground state.", "The crystal's relaxation moved far from the starting structure."]}, "run_times": {"this_property": ["r²SCAN+rVV10 single point with independent-particle optics (6 atoms, 384 k-points, 96-point k-mesh for the optics, 102 bands, k·p interpolation between the k-points): 57 s on 4 vCPUs (AMD EPYC)."]}}